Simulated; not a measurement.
{"formula": "Ti2FePtSb2", "space_group": "I-42d", "property": "self-trapping of a carrier as a small polaron", "of": {"carrier": "electron"}, "method": {"name": "r²SCAN supercell at one k-point, searched from several distortions in PBEsol, with the carrier's self-interaction avoided by taking its energy from an orbital of the distorted, neutral cell and its forces from a run with a twentieth of it", "program": "VASP 6.6.1, with our DFT code for the permittivities", "known_error": "In 34 cases in oxides and halides, of which only three were free holes, it agreed with measurement on whether a carrier traps itself."}, "notes": ["A starting distortion around a single atom was calculated for Ti, and for no other element. The ions of Fe are kept low-spin, and the method hasn't been tested on them.", "The values leave out spin–orbit coupling."], "caution": "The crystal's structure or ground state is in some doubt; see the notes after the results.", "structure": {"cell": {"a": 6.056, "c": 11.966}, "sites": [["Ti", "8d", 0.2374, 0.25, 0.125], ["Fe", "4a", 0, 0, 0], ["Pt", "4b", 0, 0, 0.5], ["Sb", "8d", 0.769, 0.25, 0.125]], "relaxed_in": "r²SCAN", "starting_structure": "a calculated one from the Open Quantum Materials Database"}, "values": {"trapping_energy_eV": 0.0}, "ground_state": {"method": "r²SCAN", "program": "our DFT code", "energy_above_hull_meV_per_atom": 0, "magnetic_order": "none"}, "notes_on_the_results": {"notes": ["The supercell has 60 atoms, and its images lie 11.3 Å apart. In that cell, at one mean-value k-point, away from Γ, VASP relaxed one starting distortion with PBEsol, in which it never bound the electron, and then that one with r²SCAN. In r²SCAN, at that k-point, the undistorted cell's lowest empty orbital is 92% on Ti, counting only what lies within spheres about the atoms, which would miss much of it if it is s-like.", "No self-trapped electron was found. From the likeliest starting structure it spread too far to count as localised in both functionals, even when the forces that it exerts on the atoms were artificially increased. So the trapping energy is given as 0. A large polaron, wider than the cell, isn't ruled out.", "The remaining notes are on the crystal's structure and ground state.", "Without spin–orbit coupling, a narrow gap in r²SCAN of a compound of Sb, Te, Hg or Tl can be too wide as well as too narrow."]}, "run_times": {"this_property": ["Our DFT code, r²SCAN single point (12 atoms, 75 k-points): 9 s on 4 vCPUs (AMD EPYC).", "Our DFT code, r²SCAN DFPT Γ-point phonons, permittivity and Born charges with their ground state (12 atoms, 5×5×5 k-mesh, further k-points of its own for the field's response): 55 s on 16 vCPUs (AMD EPYC)."]}}